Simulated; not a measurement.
{"formula": "CaAu2Zn2", "space_group": "P4/nmm", "property": "Bader charges", "method": {"name": "r²SCAN, with Bader's analysis of the density", "program": "our DFT code", "known_error": "In our tests on over 100 crystals, our DFT code's and VASP's mean charges of an element differed by 0.01 e in the median, and by about 0.3 e at most, in perchlorates, where our DFT code's match a calculation with all the electrons."}, "notes": ["Sites are numbered by element in the order of the structure's list, and are given only where an element's atoms differ by 0.05 e or more.", "A Bader charge is not an oxidation state: in a salt it's usually smaller, and in an alloy it also counts how the atoms share the space.", "Our own script averages the atoms' charges, and gives any maximum of the density on a bond between two like atoms of a non-metal or metalloid to those atoms.", "Electrons between the atoms, as in an electride, count as an atom's unless the density has a maximum there.", "The values leave out spin–orbit coupling."], "caution": "The crystal's structure or ground state is in some doubt; see the notes after the results.", "values": {"mean_charges_e": {"Ca": 1.48, "Au": -1.01, "Zn": 0.27}, "charges_of_unlike_sites_e": {"Au1": -0.77, "Au2": -1.25}, "mean_basin_volumes_Å3": {"Ca": 14.6, "Au": 27.1, "Zn": 15.6}}, "structure": {"origin_choice": 2, "cell": {"a": 4.286, "c": 10.89}, "sites": [["Ca", "2c", 0.25, 0.25, 0.2471], ["Au", "2a", 0.75, 0.25, 0], ["Au", "2c", 0.25, 0.25, 0.6373], ["Zn", "2b", 0.75, 0.25, 0.5], ["Zn", "2c", 0.25, 0.25, 0.8671]], "relaxed_in": "r²SCAN", "starting_structure": "a calculated one from the Alexandria database"}, "ground_state": {"method": "r²SCAN", "program": "our DFT code", "energy_above_hull_meV_per_atom": 24, "magnetic_order": "none"}, "notes_on_the_results": {"notes": ["The remaining notes are on the crystal's structure and ground state.", "The crystal lies 24 meV per atom above another structure of this formula, one from OQMD in space group I4/mmm."]}, "run_times": {"this_property": ["Our DFT code, r²SCAN single point with Bader charges (10 atoms, 432 k-points): 28 s on 4 vCPUs (AMD EPYC)."]}}